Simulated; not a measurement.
{"formula": "Ce4NS3Cl3", "space_group": "Cmc2_1", "property": "band gap", "method": {"name": "HSE06, without phonons or spin–orbit coupling", "program": "dft", "known_error": "In our tests HSE06 gave no result for about one crystal in 500."}, "notes": ["The remaining notes are on the crystal's structure and ground state.", "r²SCAN leaves the 4f electron of trivalent Ce at the Fermi level, which can make an insulator a metal. A partly filled 4f shell has several states in r²SCAN, and a calculation can end in one that is up to 0.1 eV per atom above the lowest.", "r²SCAN can choose the wrong magnetic order, or give one to a crystal that really has none."], "caution": "The crystal's structure or ground state is in some doubt; see the notes after the results.", "structure": {"cell": {"a": 9.366, "b": 16.211, "c": 6.947}, "sites": [["Ce", "4a", 0, 0.1597, 0], ["Ce", "4a", 0, 0.2983, 0.4571], ["Ce", "8b", 0.1993, 0.1021, 0.4578], ["N", "4a", 0, 0.1668, 0.3437], ["S", "4a", 0, 0.0285, 0.7285], ["S", "8b", 0.2004, 0.2333, 0.7422], ["Cl", "4a", 0, 0.3721, 0.0707], ["Cl", "8b", 0.1966, 0.4344, 0.5655]], "relaxed_in": "r²SCAN", "starting_structure": "a calculated one from the Materials Project"}, "values": {"band_gap_eV": null}, "ground_state": {"method": "r²SCAN", "program": "dft", "energy_above_hull_meV_per_atom": 0, "band_gap_eV": 0.81, "magnetic_order": "ferrimagnetic"}, "notes_on_the_results": {"notes": ["HSE06 gave no result. The electrons did not reach self-consistency.", "The remaining notes are on the crystal's structure and ground state.", "The crystal's relaxation began in space group P6_3mc with 22 atoms in the primitive cell, and didn't keep that symmetry.", "Beside the open 4f shell of trivalent Ce, the gap in r²SCAN usually opens at the 4f levels, and one of this size was typically a third of HSE06's in our tests."]}, "run_times": {"this_property": ["HSE06 single point with band energies, with its SCF unconverged, 2 runs (22 atoms, 3×3×3 k-mesh, bands at 9 k-points, spin-polarised): 2.5 to 4.6 min each on 32 vCPUs (AMD EPYC).", "PBEsol+U single point, with its SCF unconverged, 2 runs (22 atoms, 8 k-points, spin-polarised): 14 to 19 min each on 4 vCPUs (AMD EPYC).", "PBEsol+U single point, with its SCF unconverged (22 atoms, 8 k-points, spin-polarised): 15 min on 16 vCPUs (AMD EPYC).", "HSE06 single point, with its SCF unconverged, 2 runs (22 atoms, 3×3×3 k-mesh, spin-polarised): 4.3 to 4.5 min each on 32 vCPUs (AMD EPYC).", "Together these used 15 vCPU-hours."]}}